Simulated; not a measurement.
{"formula": "Zr2ON2", "space_group": "P1", "property": "electric field gradients and quadrupole couplings", "method": {"name": "r²SCAN", "program": "dft", "known_error": "In our tests on 74 crystals, 83 quadrupole couplings of various elements lay typically 10% from the measured ones, and within 25% four times in five, though small ones can be far off."}, "notes": ["The gradients are for atoms at rest. Vzz is the tensor's principal value of largest size. A coupling is the size of eQVzz/h, for the isotope's tabulated quadrupole moment Q (Stone, IAEA, INDC(NDS)-0833, 2021). A site's number counts its element's sites in the structure's order.", "The remaining notes are on the crystal's structure and ground state.", "The gap in r²SCAN is typically 20 to 30% too narrow, by our tests."], "caution": "Some of these results are doubtful; see the notes after them.", "values": {"sites": {"Zr1": {"Vzz_1e21_V_per_m2": 10.7, "asymmetry": 0.74, "isotope": "91Zr", "quadrupole_coupling_size_MHz": 45.7, "highest_NQR_line_MHz": 12.6}, "Zr2": {"Vzz_1e21_V_per_m2": -11.6, "asymmetry": 0.69, "isotope": "91Zr", "quadrupole_coupling_size_MHz": 49.3, "highest_NQR_line_MHz": 13.7}, "Zr3": {"Vzz_1e21_V_per_m2": -4.01, "asymmetry": 0.27, "isotope": "91Zr", "quadrupole_coupling_size_MHz": 17.1, "highest_NQR_line_MHz": 5.05}, "Zr4": {"Vzz_1e21_V_per_m2": 8.53, "asymmetry": 0.99, "isotope": "91Zr", "quadrupole_coupling_size_MHz": 36.3, "highest_NQR_line_MHz": 9.61}, "Zr5": {"Vzz_1e21_V_per_m2": 13.6, "asymmetry": 0.07, "isotope": "91Zr", "quadrupole_coupling_size_MHz": 58.0, "highest_NQR_line_MHz": 17.4}, "Zr6": {"Vzz_1e21_V_per_m2": 13.8, "asymmetry": 0.44, "isotope": "91Zr", "quadrupole_coupling_size_MHz": 58.6, "highest_NQR_line_MHz": 17.0}, "Zr7": {"Vzz_1e21_V_per_m2": -4.67, "asymmetry": 0.26, "isotope": "91Zr", "quadrupole_coupling_size_MHz": 19.9, "highest_NQR_line_MHz": 5.88}, "Zr8": {"Vzz_1e21_V_per_m2": -9.54, "asymmetry": 0.7, "isotope": "91Zr", "quadrupole_coupling_size_MHz": 40.6, "highest_NQR_line_MHz": 11.3}, "Zr9": {"Vzz_1e21_V_per_m2": -7.12, "asymmetry": 0.47, "isotope": "91Zr", "quadrupole_coupling_size_MHz": 30.3, "highest_NQR_line_MHz": 8.74}, "Zr10": {"Vzz_1e21_V_per_m2": -11.7, "asymmetry": 0.8, "isotope": "91Zr", "quadrupole_coupling_size_MHz": 49.9, "highest_NQR_line_MHz": 13.6}, "Zr11": {"Vzz_1e21_V_per_m2": -7.65, "asymmetry": 0.5, "isotope": "91Zr", "quadrupole_coupling_size_MHz": 32.6, "highest_NQR_line_MHz": 9.36}, "Zr12": {"Vzz_1e21_V_per_m2": -4.68, "asymmetry": 0.15, "isotope": "91Zr", "quadrupole_coupling_size_MHz": 19.9, "highest_NQR_line_MHz": 5.95}, "Zr13": {"Vzz_1e21_V_per_m2": 12.6, "asymmetry": 0.29, "isotope": "91Zr", "quadrupole_coupling_size_MHz": 53.8, "highest_NQR_line_MHz": 15.9}, "Zr14": {"Vzz_1e21_V_per_m2": 12.2, "asymmetry": 0.28, "isotope": "91Zr", "quadrupole_coupling_size_MHz": 51.8, "highest_NQR_line_MHz": 15.3}, "Zr15": {"Vzz_1e21_V_per_m2": -11.2, "asymmetry": 0.1, "isotope": "91Zr", "quadrupole_coupling_size_MHz": 47.5, "highest_NQR_line_MHz": 14.2}, "Zr16": {"Vzz_1e21_V_per_m2": -8.2, "asymmetry": 0.18, "isotope": "91Zr", "quadrupole_coupling_size_MHz": 34.9, "highest_NQR_line_MHz": 10.4}, "O1": {"Vzz_1e21_V_per_m2": 2.3, "asymmetry": 0.82, "isotope": "17O", "quadrupole_coupling_size_MHz": 1.42, "highest_NQR_line_MHz": 0.388}, "O2": {"Vzz_1e21_V_per_m2": 2.04, "asymmetry": 0.63, "isotope": "17O", "quadrupole_coupling_size_MHz": 1.26, "highest_NQR_line_MHz": 0.355}, "O3": {"Vzz_1e21_V_per_m2": 1.65, "asymmetry": 0.87, "isotope": "17O", "quadrupole_coupling_size_MHz": 1.02, "highest_NQR_line_MHz": 0.275}, "O4": {"Vzz_1e21_V_per_m2": 2.35, "asymmetry": 0.56, "isotope": "17O", "quadrupole_coupling_size_MHz": 1.45, "highest_NQR_line_MHz": 0.414}, "O5": {"Vzz_1e21_V_per_m2": 1.55, "asymmetry": 0.76, "isotope": "17O", "quadrupole_coupling_size_MHz": 0.961, "highest_NQR_line_MHz": 0.264}, "O6": {"Vzz_1e21_V_per_m2": 2.02, "asymmetry": 0.79, "isotope": "17O", "quadrupole_coupling_size_MHz": 1.25, "highest_NQR_line_MHz": 0.342}, "O7": {"Vzz_1e21_V_per_m2": -1.81, "asymmetry": 0.75, "isotope": "17O", "quadrupole_coupling_size_MHz": 1.12, "highest_NQR_line_MHz": 0.308}, "O8": {"Vzz_1e21_V_per_m2": -1.79, "asymmetry": 0.9, "isotope": "17O", "quadrupole_coupling_size_MHz": 1.11, "highest_NQR_line_MHz": 0.298}, "N1": {"Vzz_1e21_V_per_m2": 1.41, "asymmetry": 0.4, "Vzz_axis": "at 78° to its shortest bond (to Zr)", "isotope": "14N", "quadrupole_coupling_size_MHz": 0.695, "highest_NQR_line_MHz": 0.59}, "N2": {"Vzz_1e21_V_per_m2": 1.25, "asymmetry": 0.94, "Vzz_axis": "at 68° to its shortest bond (to Zr)", "isotope": "14N", "quadrupole_coupling_size_MHz": 0.616, "highest_NQR_line_MHz": 0.608}, "N3": {"Vzz_1e21_V_per_m2": -1.4, "asymmetry": 0.71, "Vzz_axis": "at 27° to its shortest bond (to Zr)", "isotope": "14N", "quadrupole_coupling_size_MHz": 0.692, "highest_NQR_line_MHz": 0.642}, "N4": {"Vzz_1e21_V_per_m2": 1.11, "asymmetry": 0.55, "Vzz_axis": "at 75° to its shortest bond (to Zr)", "isotope": "14N", "quadrupole_coupling_size_MHz": 0.549, "highest_NQR_line_MHz": 0.487}, "N5": {"Vzz_1e21_V_per_m2": -1.22, "asymmetry": 0.63, "Vzz_axis": "at 54° to its shortest bond (to Zr)", "isotope": "14N", "quadrupole_coupling_size_MHz": 0.605, "highest_NQR_line_MHz": 0.549}, "N6": {"Vzz_1e21_V_per_m2": 1.22, "asymmetry": 0.88, "Vzz_axis": "at 63° to its shortest bond (to Zr)", "isotope": "14N", "quadrupole_coupling_size_MHz": 0.603, "highest_NQR_line_MHz": 0.584}, "N7": {"Vzz_1e21_V_per_m2": 1.51, "asymmetry": 0.37, "Vzz_axis": "at 72° to its shortest bond (to Zr)", "isotope": "14N", "quadrupole_coupling_size_MHz": 0.744, "highest_NQR_line_MHz": 0.626}, "N8": {"Vzz_1e21_V_per_m2": 1.14, "asymmetry": 0.38, "Vzz_axis": "at 73° to its shortest bond (to Zr)", "isotope": "14N", "quadrupole_coupling_size_MHz": 0.564, "highest_NQR_line_MHz": 0.477}, "N9": {"Vzz_1e21_V_per_m2": -1.43, "asymmetry": 0.75, "Vzz_axis": "at 53° to its shortest bond (to Zr)", "isotope": "14N", "quadrupole_coupling_size_MHz": 0.708, "highest_NQR_line_MHz": 0.664}, "N10": {"Vzz_1e21_V_per_m2": -1.09, "asymmetry": 0.9, "Vzz_axis": "at 36° to its shortest bond (to Zr)", "isotope": "14N", "quadrupole_coupling_size_MHz": 0.539, "highest_NQR_line_MHz": 0.526}, "N11": {"Vzz_1e21_V_per_m2": 1.39, "asymmetry": 0.56, "Vzz_axis": "at 79° to its shortest bond (to Zr)", "isotope": "14N", "quadrupole_coupling_size_MHz": 0.687, "highest_NQR_line_MHz": 0.611}, "N12": {"Vzz_1e21_V_per_m2": 1.53, "asymmetry": 0.3, "Vzz_axis": "at 68° to its shortest bond (to Zr)", "isotope": "14N", "quadrupole_coupling_size_MHz": 0.754, "highest_NQR_line_MHz": 0.622}, "N13": {"Vzz_1e21_V_per_m2": 1.32, "asymmetry": 0.39, "Vzz_axis": "at 31° to its shortest bond (to Zr)", "isotope": "14N", "quadrupole_coupling_size_MHz": 0.652, "highest_NQR_line_MHz": 0.553}, "N14": {"Vzz_1e21_V_per_m2": 1.14, "asymmetry": 0.69, "Vzz_axis": "at 58° to its shortest bond (to Zr)", "isotope": "14N", "quadrupole_coupling_size_MHz": 0.562, "highest_NQR_line_MHz": 0.518}, "N15": {"Vzz_1e21_V_per_m2": 1.17, "asymmetry": 0.55, "Vzz_axis": "at 67° to its shortest bond (to Zr)", "isotope": "14N", "quadrupole_coupling_size_MHz": 0.579, "highest_NQR_line_MHz": 0.514}, "N16": {"Vzz_1e21_V_per_m2": 1.48, "asymmetry": 0.75, "Vzz_axis": "at 78° to its shortest bond (to Zr)", "isotope": "14N", "quadrupole_coupling_size_MHz": 0.733, "highest_NQR_line_MHz": 0.688}}}, "structure": {"cell": {"a": 8.772, "b": 8.78, "c": 8.795, "alpha": 109.42, "beta": 109.53, "gamma": 109.35}, "sites": [["Zr", "1a", 0, 0, 0], ["Zr", "1a", 0.0042, 0.5055, 0.5026], ["Zr", "1a", 0.0337, 0.2443, 0.7178], ["Zr", "1a", 0.2164, 0.4658, 0.1888], ["Zr", "1a", 0.2394, 0.7137, 0.9701], ["Zr", "1a", 0.2614, 0.2131, 0.4712], ["Zr", "1a", 0.2808, 0.9662, 0.749], ["Zr", "1a", 0.4579, 0.1789, 0.2202], ["Zr", "1a", 0.4992, 0.9272, 0.4409], ["Zr", "1a", 0.5104, 0.4319, 0.9378], ["Zr", "1a", 0.5431, 0.7546, 0.7203], ["Zr", "1a", 0.7271, 0.4648, 0.6903], ["Zr", "1a", 0.7517, 0.7252, 0.4729], ["Zr", "1a", 0.7587, 0.2104, 0.9663], ["Zr", "1a", 0.7832, 0.9581, 0.2515], ["Zr", "1a", 0.9661, 0.6713, 0.2194], ["O", "1a", 0.015, 0.2465, 0.455], ["O", "1a", 0.028, 0.9476, 0.2411], ["O", "1a", 0.2872, 0.6937, 0.7294], ["O", "1a", 0.3, 0.4916, 0.9825], ["O", "1a", 0.4716, 0.4862, 0.7069], ["O", "1a", 0.5241, 0.9503, 0.1949], ["O", "1a", 0.5287, 0.2354, 0.0238], ["O", "1a", 0.7195, 0.4368, 0.4163], ["N", "1a", 0.0256, 0.7551, 0.5053], ["N", "1a", 0.2142, 0.9422, 0.9595], ["N", "1a", 0.2153, 0.7276, 0.2033], ["N", "1a", 0.2446, 0.1753, 0.7013], ["N", "1a", 0.2635, 0.2572, 0.2442], ["N", "1a", 0.4802, 0.6689, 0.4368], ["N", "1a", 0.4921, 0.1845, 0.4798], ["N", "1a", 0.509, 0.9854, 0.6994], ["N", "1a", 0.7042, 0.6831, 0.195], ["N", "1a", 0.7424, 0.9764, 0.0065], ["N", "1a", 0.757, 0.4505, 0.9329], ["N", "1a", 0.785, 0.9887, 0.5124], ["N", "1a", 0.7959, 0.7419, 0.741], ["N", "1a", 0.981, 0.2027, 0.9234], ["N", "1a", 0.983, 0.4754, 0.7383], ["N", "1a", 0.9909, 0.4392, 0.2427]], "relaxed_in": "r²SCAN", "starting_structure": "a calculated one from the Materials Project"}, "ground_state": {"method": "r²SCAN", "program": "dft", "energy_above_hull_meV_per_atom": 0, "magnetic_order": "none"}, "notes_on_the_results": {"notes": ["By Löwdin's projections, N12's p orbital along the axis of Vzz holds 1.41 electrons, and the two across it 1.44 each on average; N16's p orbital along the axis of Vzz holds 1.41 electrons, and the two across it 1.44 each on average; N7's p orbital along the axis of Vzz holds 1.40 electrons, and the two across it 1.45 each on average. These counts move charge from anions to cations, so they compare only between sites with like neighbours, and to about 0.03 electron. In our tests an imbalance of under 0.2 electron followed the gradient poorly.", "Where the asymmetry is near 1, Vzz's sign and axis say little."]}, "run_times": {"this_property": ["r²SCAN single point with electric field gradients (40 atoms, 96 k-points): 57 s on 16 vCPUs (AMD EPYC).", "r²SCAN single point (40 atoms, 96 k-points): 80 s on 16 vCPUs (AMD EPYC).", "Together these used 37 vCPU-minutes."]}}